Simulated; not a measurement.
{"material": "amorphous Ge₃₃Sb₂₁Se₂₃Te₂₃", "family": "infrared chalcogenide glasses", "design": {"base": "Ge", "second": "Te", "second_percent": 23, "third": "Se", "third_percent": 23, "fourth": "Sb", "fourth_percent": 21}, "nominal_atomic_percent": {"Ge": 33.0, "Sb": 21.0, "Se": 23.0, "Te": 23.0}, "method": "One cell of this glass, which learned potentials quenched from the melt and DFT then relaxed. One cell's values scatter about the glass's. The melts were cooled under a load, which was chosen to bring six trial glasses near their measured densities. So fast a quench leaves more disorder than a real glass has, and the composition may really crystallise or unmix. VASP then calculated the cells in r²SCAN+rVV10 at one k-point, without spin. A cell counts as relaxed if no force is over 0.15 eV/Å. A learned potential proposes how the ions follow a strain or a field, and directions in which it slides are pinned. That can leave one cell's modulus a fifth too high. The moduli are Voigt's averages, an upper bound. Neighbours are counted within 0.4 Å of the sum of their covalent radii but not across four-membered rings, and their means are over the atoms. The mean bond length averages each kind of bond's median. The formation energy is from the elements' crystals and molecules, whose runs had their own cutoff and k-meshes, with no correction. The electrons' responses are plain r²SCAN's. The spectrum is of independent electrons on a finer mesh, with the empty bands raised by HSE06's shift. Tauc's line is fitted where α is 100,000 to 400,000 per cm. The index is at 1550 nm, from that spectrum alone. The index leaves out the defects' absorption, below the Tauc gap or under 0.25 eV in r²SCAN. A nearly gapless cell's index can be a fifth from the others'.", "check_against_measurements": {"summary": "Against measurements on chalcogenide films and glasses, this method's mean error, and its root-mean-square error in a change, were: density 3% low and 4% (32 cases, and 1 with no value); Young's modulus 14% low and 20% (32 cases); index 7% high and 11% (18 cases); dielectric constant κ 4% high and 24% (8 cases, and 2 with no value); Tauc gap 22% low and 29% (27 cases). Over amorphous materials of all sorts, they were 1% high and 2% for 50 bond lengths, and 1% high and 13% for 53 coordination numbers. Between like materials the Tauc gap did no better than predicting no change. There were too few cases to judge dielectric constant κ. No formation energy or thermal conductivity was compared.", "properties": {"density": {"bar": "met", "least_change_taken_as_resolved": "10%"}, "Young's modulus": {"bar": "missed, with an error in a change of 20%, against a bar of 13% and 44% for predicting no change", "least_change_taken_as_resolved": "22%"}, "refractive index": {"bar": "missed, with an error in a change of 11%, against a bar of 3.5% and 22% for predicting no change", "least_change_taken_as_resolved": "13%"}, "mean bond length": {"bar": "missed, with an error in a change of 2.7% among films, against a bar of 2% and 22% for predicting no change", "least_change_taken_as_resolved": "4%"}, "mean coordination number": {"bar": "missed, with an error in a change of 13% (15% among films), against a bar of 10% and 69% for predicting no change", "least_change_taken_as_resolved": "17%"}}, "failed": {"Tauc gap, between like materials": "an error in a change of 29%, against a bar of 9% and 24% for predicting no change"}}, "atoms_in_the_cell": {"Ge": 34, "Sb": 22, "Se": 24, "Te": 24}, "density_g_per_cm3": 5.338, "youngs_modulus_gpa": 22.809, "mean_coordination": 2.923, "mean_bond_length_angstrom": 2.661, "formation_energy_ev_per_atom": -0.024, "bulk_modulus_gpa": 19.51, "shear_modulus_gpa": 8.738, "failures": [], "structure_from_the_learned_potential": {"cubic_cell_side_angstrom": 14.616, "positions_angstrom": {"Ge": [[7.673, 13.208, 12.795], [12.864, 0.571, 8.923], [1.044, 13.673, 4.069], [4.421, 8.684, 6.1], [6.612, 11.621, 0.076], [11.827, 3.525, 10.99], [13.5, 10.494, 11.422], [5.454, 8.05, 1.394], [1.772, 10.441, 7.057], [11.362, 5.832, 1.236], [3.601, 13.569, 7.164], [5.183, 0.859, 7.552], [8.333, 14.301, 7.416], [5.067, 8.156, 13.54], [8.211, 5.244, 14.018], [0.094, 3.83, 2.857], [1.345, 11.766, 1.767], [9.465, 13.65, 4.319], [7.4, 6.533, 1.511], [14.209, 4.494, 13.349], [4.773, 0.438, 9.971], [3.359, 12.954, 4.805], [7.758, 2.012, 10.769], [8.871, 7.367, 3.266], [2.674, 11.509, 13.047], [12.604, 2.567, 3.434], [8.427, 5.333, 9.505], [6.137, 1.653, 0.429], [0.534, 0.325, 1.944], [0.788, 4.983, 4.971], [11.716, 13.495, 5.396], [9.925, 11.377, 1.52], [0.262, 1.472, 12.071], [5.129, 4.512, 9.314]], "Sb": [[11.373, 14.396, 12.534], [12.362, 1.427, 5.958], [10.331, 3.685, 2.451], [12.217, 11.872, 0.196], [2.819, 10.319, 4.525], [8.763, 9.485, 9.332], [7.967, 9.363, 4.773], [5.633, 4.787, 2.574], [5.638, 13.537, 3.427], [0.651, 8.037, 7.392], [13.803, 11.814, 4.795], [1.111, 8.037, 13.256], [3.401, 4.646, 5.582], [6.814, 7.455, 10.004], [1.291, 14.584, 8.089], [11.967, 8.898, 6.337], [10.854, 7.963, 10.644], [9.342, 7.977, 6.938], [2.082, 2.531, 1.522], [6.067, 1.577, 4.557], [12.391, 6.505, 4.747], [3.687, 11.349, 8.717]], "Se": [[10.575, 6.116, 13.68], [9.871, 12.362, 12.087], [8.978, 13.586, 1.95], [3.141, 7.144, 7.521], [10.818, 1.217, 10.325], [8.516, 10.006, 0.171], [1.31, 9.892, 11.365], [2.412, 9.996, 0.392], [3.362, 6.884, 12.471], [0.399, 1.019, 5.513], [12.768, 0.666, 1.965], [12.674, 9.385, 9.429], [7.235, 3.775, 8.145], [13.624, 4.745, 6.517], [7.216, 7.294, 12.656], [12.561, 2.797, 13.392], [7.631, 12.677, 5.566], [11.074, 7.943, 2.358], [8.852, 4.121, 11.517], [5.659, 10.132, 7.542], [1.622, 3.304, 13.21], [0.807, 13.492, 0.07], [7.404, 2.174, 2.37], [13.657, 10.84, 2.143]], "Te": [[4.434, 14.374, 0.776], [12.365, 9.373, 13.526], [8.27, 1.146, 13.456], [9.526, 5.212, 4.75], [14.091, 5.806, 1.123], [5.268, 10.521, 12.459], [6.158, 6.972, 5.374], [10.91, 5.763, 8.737], [5.13, 2.628, 11.361], [0.618, 7.606, 4.53], [3.425, 6.644, 2.216], [5.436, 10.414, 2.447], [13.573, 13.211, 11.154], [6.71, 13.328, 10.286], [14.292, 2.828, 9.766], [14.498, 12.104, 7.76], [3.338, 2.954, 7.911], [14.067, 6.266, 11.489], [10.534, 10.573, 3.993], [2.439, 14.208, 10.85], [3.243, 2.058, 4.198], [9.203, 1.489, 5.396], [5.036, 3.943, 14.539], [10.726, 12.865, 7.721]]}}, "structure_relaxed_by_dft": {"cubic_cell_side_angstrom": 14.649, "positions_angstrom": {"Ge": [[7.595, 13.256, 12.845], [12.806, 0.561, 9.109], [1.022, 13.869, 4.077], [4.553, 8.913, 6.123], [6.587, 11.622, 0.105], [11.706, 3.62, 11.127], [13.555, 10.496, 10.751], [5.491, 7.988, 1.372], [1.857, 10.522, 6.957], [11.471, 5.937, 1.238], [3.47, 13.684, 7.109], [4.95, 1.003, 7.646], [8.583, 14.476, 7.518], [5.054, 8.17, 13.564], [8.246, 5.224, 14.098], [0.112, 3.865, 2.884], [1.31, 11.696, 1.704], [9.753, 13.32, 4.016], [7.527, 6.608, 1.508], [14.297, 4.584, 13.497], [4.574, 0.322, 10.029], [3.269, 12.987, 4.739], [7.53, 1.935, 10.823], [9.002, 7.468, 3.251], [2.734, 11.524, 12.991], [12.614, 2.633, 3.464], [8.085, 5.165, 9.445], [6.295, 1.644, 0.564], [0.519, 0.357, 1.913], [0.898, 4.958, 5.036], [11.797, 13.954, 5.354], [10.039, 11.355, 1.203], [0.147, 1.476, 12.431], [4.735, 4.454, 9.635]], "Sb": [[11.266, 14.556, 12.597], [12.302, 1.833, 6.081], [10.389, 3.832, 2.457], [12.362, 11.743, 14.528], [2.87, 10.336, 4.423], [8.887, 9.266, 9.474], [8.015, 9.408, 4.825], [5.946, 4.839, 2.809], [5.374, 13.486, 3.104], [1.01, 8.042, 7.5], [13.722, 12.09, 4.715], [1.074, 8.187, 13.242], [3.518, 4.578, 5.74], [6.716, 7.444, 10.055], [1.081, 14.601, 7.991], [11.982, 8.949, 6.671], [10.768, 7.34, 10.535], [9.338, 7.949, 6.974], [2.108, 2.569, 1.501], [6.268, 1.125, 4.614], [12.576, 6.563, 4.978], [3.718, 11.488, 8.684]], "Se": [[10.654, 6.0, 13.701], [9.817, 12.49, 12.11], [9.164, 13.575, 1.678], [3.472, 7.372, 7.716], [10.654, 1.334, 10.426], [8.517, 9.994, 0.015], [1.434, 9.912, 11.293], [2.529, 9.983, 0.343], [3.307, 6.857, 12.639], [0.518, 1.124, 5.505], [12.763, 0.626, 2.12], [12.753, 8.231, 9.11], [6.658, 3.721, 8.208], [13.794, 4.918, 6.709], [7.22, 7.321, 12.68], [12.741, 2.806, 13.667], [7.754, 13.284, 5.371], [11.182, 8.048, 2.34], [8.496, 4.13, 11.541], [5.815, 10.487, 7.419], [1.697, 3.4, 13.428], [0.86, 13.518, 0.054], [7.664, 1.929, 2.527], [13.691, 10.714, 1.855]], "Te": [[4.32, 14.553, 0.652], [12.351, 9.396, 12.954], [8.234, 1.196, 13.423], [9.573, 5.322, 4.758], [14.195, 5.936, 1.218], [5.335, 10.533, 12.426], [6.264, 7.074, 5.49], [10.579, 5.126, 8.607], [4.89, 2.429, 11.567], [0.741, 7.599, 4.643], [3.57, 6.438, 2.267], [5.565, 10.26, 2.582], [13.474, 13.445, 11.209], [6.659, 13.392, 10.3], [14.182, 2.772, 10.042], [14.427, 12.036, 7.548], [2.995, 2.961, 8.057], [14.288, 6.182, 11.47], [10.559, 10.821, 3.802], [2.28, 14.007, 10.798], [3.609, 2.243, 4.144], [9.449, 2.132, 6.348], [5.143, 3.95, 0.215], [10.801, 12.893, 7.557]]}}, "run_times": ["melt and quench on a learned NEP in LAMMPS, and an anneal on PET-MAD-S 1.6, 6 runs (96 to 104 atoms): 1,029 to 1,738 s each on 4 vCPUs (AMD EPYC).", "r²SCAN+rVV10 relaxation in VASP, 6 runs (96 to 104 atoms): 452 to 1,302 s each on 16 vCPUs (AMD EPYC, Intel Xeon).", "r²SCAN response to a field in VASP, 2 runs (96 to 104 atoms): 2,724 to 3,872 s each on 16 vCPUs (AMD EPYC).", "r²SCAN+rVV10 force constants in VASP, 2 runs (96 to 104 atoms): 487 to 878 s each on 16 vCPUs (AMD EPYC, Intel Xeon).", "r²SCAN+rVV10 elastic constants in VASP, 6 runs (96 to 104 atoms): 708 to 1,430 s each on 16 vCPUs (AMD EPYC, Intel Xeon).", "HSE06 levels in VASP, 4 runs (96 to 104 atoms): 181 to 212 s each on 16 vCPUs (AMD EPYC, Intel Xeon).", "r²SCAN optical spectrum in VASP, 4 runs (96 to 104 atoms): 452 to 613 s each on 16 vCPUs (AMD EPYC, Intel Xeon).", "r²SCAN response to a field in VASP, with no result, 2 runs: 70 to 5,731 s each on 16 vCPUs (AMD EPYC, Intel Xeon)."]}